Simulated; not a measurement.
{"formula": "KCO2N6", "space_group": "P-1", "property": "orbital make-up of the electronic states", "method": {"name": "r²SCAN, with Löwdin's projections of the states", "program": "our DFT code", "known_error": "In our tests on 61 crystals, our DFT code and VASP agreed within 0.05 eV on a centre and 1 point on a share nine times in ten, but another choice of orbitals often changes a share by 10 to 60% of itself, and typically moves a centre by 0.1 eV, or by 0.3 for an early metal's d and 0.7 for a metal's p."}, "notes": ["Our DFT code projects the states on free atoms' orbitals, made orthogonal by Löwdin's method, and our own script averages over energy, so counts and shares are approximate.", "A shell's centre is the mean energy of the middle 80% of its filled states, over all its element's atoms, and its marks are the means around their 10% and 90% points. Its count includes its share of the bonds, so a formally empty shell has one too.", "Energies are from the valence-band top, and states are counted down to −12 eV, or −17 for K 3p. A shell may have gaps between its marks, so its centre is a mean and needn't be a level. Weight in a distant band can pull a mark far out, and the centre too.", "The shares of the highest filled and the lowest empty state are means over any states that are degenerate with them. Those within 0.3 eV can differ, since a flatter band nearby can outweigh that state.", "The rest of the states lies in shells that aren't named, such as most elements' outer s, or in no orbital, as between the atoms. Most metals' empty p shells aren't projected on, so their neighbours' counts and shares take in part of that weight.", "The remaining notes are on the crystal's structure and ground state.", "The gap in r²SCAN is typically 20 to 30% too narrow, by our tests."], "caution": "Some of these results are doubtful; see the notes after them.", "values": {"filled_shells": {"K 3p": {"electrons_per_atom": 6.0, "centre_eV": -11.21, "lower_mark_eV": -11.3, "upper_mark_eV": -11.1}, "C 2p": {"electrons_per_atom": 2.3, "centre_eV": -6.29, "lower_mark_eV": -11.3, "upper_mark_eV": -1.3}, "O 2p": {"electrons_per_atom": 4.5, "centre_eV": -2.83, "lower_mark_eV": -7.9, "upper_mark_eV": -0.6}, "N 2p": {"electrons_per_atom": 2.9, "centre_eV": -4.47, "lower_mark_eV": -10.0, "upper_mark_eV": -0.9}}, "shares_within_0.3_eV_of_the_valence_band_top_percent": {"N 2p": 66, "O 2p": 24, "C 2p": 3, "the rest": 6}, "shares_within_0.3_eV_of_the_conduction_band_bottom_percent": {"N 2p": 65, "C 2p": 24, "O 2p": 7, "the rest": 5}, "shares_of_the_highest_filled_state_percent": {"N 2p": 67, "O 2p": 24, "C 2p": 3, "the rest": 6}, "shares_of_the_lowest_empty_state_percent": {"N 2p": 64, "C 2p": 23, "O 2p": 7, "the rest": 5}}, "structure": {"cell": {"a": 5.147, "b": 6.849, "c": 8.458, "alpha": 67.54, "beta": 86.07, "gamma": 71.05}, "sites": [["K", "2i", 0.0785, 0.2869, 0.3423], ["C", "2i", 0.4343, 0.9216, 0.0014], ["O", "2i", 0.3265, 0.3409, 0.6338], ["O", "2i", 0.3961, 0.8049, 0.5275], ["N", "2i", 0.1921, 0.6953, 0.0862], ["N", "2i", 0.223, 0.8598, 0.2814], ["N", "2i", 0.2703, 0.7138, 0.9338], ["N", "2i", 0.2941, 0.8243, 0.1325], ["N", "2i", 0.423, 0.8505, 0.8777], ["N", "2i", 0.4422, 0.7683, 0.3925]], "relaxed_in": "r²SCAN", "starting_structure": "a calculated one from the Materials Cloud three-dimensional crystals database, as copied in the data set Massive Atomic Diversity"}, "ground_state": {"method": "r²SCAN", "program": "our DFT code", "energy_above_hull_meV_per_atom": 694, "magnetic_order": "none"}, "notes_on_the_results": {"notes": ["What a shell has below the lowest energy that is counted, as in the 2s bands of N, O and F, is left out, so its count can be short. That limit may run through a band here, so the marks and centres of C 2p and N 2p may depend on it.", "The highest energy at which K 3p holds most of the states is −11.02 eV, and the next band begins 0.70 eV above that."]}, "run_times": {"this_property": ["Our DFT code, r²SCAN single point with density of states (20 atoms, 100 k-points, 840-point k-mesh for the density of states): 55 s on 16 vCPUs (Intel Xeon)."]}}